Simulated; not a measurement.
{"formula": "CrSO4·5H2O", "space_group": "P-1", "property": "electronic permittivity and Born charges", "method": {"name": "HSE06 perturbation theory, with the ions held, on the structure from r²SCAN+U+rVV10 (U = 1 eV on Cr), in its magnetic order", "program": "dft", "known_error": "In our tests of HSE06 on 15 magnetic insulators, beside four in which it gave no value or didn't finish, the electronic permittivity was typically 6% from the measured one, and no crystal's mean error was much over 10%, except in two compounds of Eu, whose values were 20 and 51% too high, but no tested crystal was molecular or hydrogen-bonded or was made of layers or chains."}, "notes": ["The indices and the reflectance, at normal incidence, hold well below the gap and above the vibrations, and the polarisability is by Clausius and Mossotti's relation. A single permittivity is a mean over directions, and the single index and the reflectance follow from the mean electronic permittivity. The principal indices are listed lowest first, and the birefringence is their spread.", "Tensors have x along a and y in the plane of a and b, and a Born tensor is that of the atom at its site's listed position, with a row for each direction of the field. An element's sites are numbered in the structure's order.", "The structure's stability wasn't tested in HSE06.", "The remaining notes are on the crystal's structure and ground state.", "In our tests on oxides, the gap in r²SCAN with a U missed measured ones by 0.5 eV on average, and was about as often too wide as too narrow.", "r²SCAN+U+rVV10 can choose the wrong magnetic order, or give one to a crystal that really has none."], "caution": "The crystal's structure or ground state is in some doubt; see the notes after the results.", "structure": {"cell": {"a": 6.025, "b": 6.084, "c": 10.613, "alpha": 77.09, "beta": 82.73, "gamma": 72.21}, "sites": [["Cr", "1a", 0, 0, 0], ["Cr", "1g", 0, 0.5, 0.5], ["H", "2i", 0.0968, 0.1746, 0.7076], ["H", "2i", 0.117, 0.3173, 0.1008], ["H", "2i", 0.1608, 0.6291, 0.8777], ["H", "2i", 0.2285, 0.7966, 0.5145], ["H", "2i", 0.2484, 0.6147, 0.6481], ["H", "2i", 0.2905, 0.9039, 0.3051], ["H", "2i", 0.3264, 0.1016, 0.3668], ["H", "2i", 0.3419, 0.1599, 0.6286], ["H", "2i", 0.3528, 0.1791, 0.8707], ["H", "2i", 0.4368, 0.895, 0.8898], ["S", "2i", 0.3777, 0.5123, 0.2152], ["O", "2i", 0.0175, 0.7351, 0.9102], ["O", "2i", 0.146, 0.6983, 0.5776], ["O", "2i", 0.1713, 0.1988, 0.621], ["O", "2i", 0.2048, 0.7479, 0.1895], ["O", "2i", 0.305, 0.0342, 0.9], ["O", "2i", 0.3371, 0.3909, 0.3494], ["O", "2i", 0.3641, 0.3702, 0.1216], ["O", "2i", 0.3631, 0.9302, 0.3754], ["O", "2i", 0.3834, 0.4547, 0.7989]], "relaxed_in": "r²SCAN+U+rVV10 (U = 1 eV on Cr)", "starting_structure": "a calculated one from the Materials Project"}, "values": {"electronic_permittivity": 2.34, "refractive_index": 1.53, "principal_refractive_indices": [1.514, 1.532, 1.541], "birefringence": 0.026, "reflectance_below_the_gap": 0.044, "electronic_polarisability_Å3_per_formula_unit": 13.3, "electronic_permittivity_tensor": [[2.36, 0, -0.02], [0, 2.35, 0], [-0.02, 0, 2.3]], "born_charges_e": [{"site": "Cr1", "mean": 2.13, "tensor": [[2.08, 0.02, 0], [-0.02, 2.14, -0.06], [-0.05, 0.13, 2.17]]}, {"site": "Cr2", "mean": 2.03, "tensor": [[2.09, 0.03, 0.15], [0.05, 1.9, 0.05], [-0.06, 0.1, 2.11]]}, {"site": "H1", "mean": 0.54, "tensor": [[0.62, -0.07, -0.2], [-0.11, 0.41, 0.07], [-0.19, 0.05, 0.6]]}, {"site": "H2", "mean": 0.7, "tensor": [[1.3, 0.26, 0.15], [0.43, 0.39, -0.02], [0.32, 0.01, 0.4]]}, {"site": "H3", "mean": 0.67, "tensor": [[0.77, -0.51, -0.32], [-0.45, 0.68, 0.22], [-0.29, 0.22, 0.56]]}, {"site": "H4", "mean": 0.62, "tensor": [[0.51, 0.18, -0.38], [0.16, 0.53, -0.25], [-0.32, -0.24, 0.84]]}, {"site": "H5", "mean": 0.57, "tensor": [[0.53, -0.19, 0.42], [-0.09, 0.36, -0.1], [0.29, -0.18, 0.81]]}, {"site": "H6", "mean": 0.52, "tensor": [[0.46, 0.19, 0.13], [0.25, 0.58, 0.28], [0.13, 0.24, 0.51]]}, {"site": "H7", "mean": 0.62, "tensor": [[0.38, 0.19, -0.07], [0.2, 1.14, -0.05], [-0.12, -0.2, 0.33]]}, {"site": "H8", "mean": 0.67, "tensor": [[1.23, -0.25, 0.03], [-0.34, 0.47, 0.02], [0.07, 0, 0.31]]}, {"site": "H9", "mean": 0.66, "tensor": [[0.53, 0.54, -0.17], [0.35, 0.93, -0.28], [-0.1, -0.31, 0.53]]}, {"site": "H10", "mean": 0.66, "tensor": [[0.4, -0.34, 0], [-0.38, 1.2, 0.1], [-0.05, 0.23, 0.39]]}, {"site": "S", "mean": 3.53, "tensor": [[3.56, 0.15, -0.16], [0.05, 3.57, 0.13], [-0.03, -0.04, 3.45]]}, {"site": "O1", "mean": -1.19, "tensor": [[-1.39, 0.02, 0.02], [-0.08, -1.24, -0.24], [-0.09, -0.29, -0.93]]}, {"site": "O2", "mean": -1.05, "tensor": [[-1.04, -0.24, -0.14], [-0.23, -0.93, 0.03], [-0.07, 0.09, -1.18]]}, {"site": "O3", "mean": -1.05, "tensor": [[-1.26, 0.24, 0], [0.31, -0.96, 0.11], [0, 0.17, -0.92]]}, {"site": "O4", "mean": -1.53, "tensor": [[-1.33, 0.49, -0.17], [0.53, -2.05, 0.21], [-0.16, 0.14, -1.22]]}, {"site": "O5", "mean": -1.17, "tensor": [[-1.16, -0.09, 0.23], [0.04, -1.37, 0.12], [0.25, 0.06, -0.99]]}, {"site": "O6", "mean": -1.52, "tensor": [[-1.13, -0.07, 0.45], [-0.14, -1.35, 0.32], [0.44, 0.34, -2.07]]}, {"site": "O7", "mean": -1.54, "tensor": [[-1.38, -0.26, -0.26], [-0.32, -1.85, -0.66], [-0.33, -0.63, -1.4]]}, {"site": "O8", "mean": -1.12, "tensor": [[-1.19, -0.14, 0.15], [-0.14, -1.23, -0.05], [0.1, 0.06, -0.95]]}, {"site": "O9", "mean": -1.67, "tensor": [[-2.48, -0.12, 0.22], [-0.03, -1.29, 0.03], [0.2, 0.13, -1.23]]}]}, "ground_state": {"method": "r²SCAN+U+rVV10", "program": "dft", "energy_above_hull_meV_per_atom": 45, "magnetic_order": "ferromagnetic", "kind_of_order_is_decided_in_this_method": false}, "notes_on_the_results": {"notes": ["The remaining notes are on the crystal's structure and ground state.", "The magnetic order is undecided, since the lowest states are too close to rank with confidence."]}, "run_times": {"this_property": ["HSE06 single point (42 atoms, 18 k-points, spin-polarised): 7.7 min on 16 vCPUs (Intel Xeon).", "HSE06 DFPT permittivity and Born charges with their ground state (42 atoms, 18 k-points, further k-points of its own for the field's response, spin-polarised): 12 min on 32 vCPUs (Intel Xeon).", "Together these used 8.5 vCPU-hours."]}}